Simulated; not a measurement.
{"formula": "Na2CdTe2", "space_group": "Ibam", "property": "band gap", "method": {"name": "HSE06, without phonons or spin–orbit coupling, but for the values that name the coupling", "program": "dft", "known_error": "In our tests on 150 semiconductors to which it gave 1 to 4 eV, HSE06 missed the measured gap by 0.3 eV on average, and was up to about 1 eV too narrow in ionic ones."}, "notes": ["The change that spin–orbit coupling makes to the gap is from HSE06 made self-consistent with it.", "In our tests on 16 gaps under 4 eV, HSE06 with the coupling was 0.2 eV narrower than measured on average, and it can be 1 eV narrower in an ionic crystal."], "structure": {"cell": {"a": 7.445, "b": 12.423, "c": 6.635}, "sites": [["Na", "8j", 0.1532, 0.3708, 0], ["Cd", "4a", 0, 0, 0.25], ["Te", "8j", 0.2322, 0.1255, 0]], "relaxed_in": "r²SCAN+rVV10", "starting_structure": "a calculated one from the Alexandria database"}, "values": {"band_gap_eV": 2.23, "gap_type": "direct", "valence_top_at": "Γ", "conduction_bottom_at": "Γ", "least_direct_gap_eV": 2.23, "band_gap_with_spin_orbit_eV": 1.99, "least_direct_gap_with_spin_orbit_eV": 1.99}, "ground_state": {"method": "r²SCAN+rVV10", "program": "dft", "energy_above_hull_meV_per_atom": 27, "band_gap_eV": 1.98, "band_gap_with_spin_orbit_eV": 1.76, "magnetic_order": "none"}, "run_times": {"this_property": ["HSE06 single point, 2 runs (10 atoms): 10 s (32 k-points) and 10 s (16 k-points) on 16 vCPUs.", "HSE06+SOC single point (10 atoms, 16 k-points): 54 s on 16 vCPUs (AMD EPYC).", "Together these used 20 vCPU-minutes."]}}